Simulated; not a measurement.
{"formula": "C6H12CuN2O4", "space_group": "P2_1/c", "property": "relaxed structure and formation energy", "method": {"name": "r²SCAN+rVV10", "program": "dft", "known_error": "On molecular and organic crystals with hydrogen in our tests, none with a Hubbard U, it put 14 formation energies 0.1 eV per atom below their measured enthalpies, and made volumes 5% too small, on average. Its competing phases and elements may have used any of our builds. Put on one zero, their energies agreed within 0.13 meV per atom in nine of ten, but about one magnetic run in fifty ended in another state."}, "notes": ["The hull is built from a list of measured and predicted phases of these elements, in the same method. Most of those were relaxed by a learned potential and then loosely by DFT, which in a few left the potential's cell as it was.", "In our tests the cohesive energies of 22 transition metals missed by 0.4 eV per atom on average, and a compound carries its elements' errors in proportion.", "The formation energy leaves out zero-point energy, which matters with so much hydrogen, and in our tests those of compounds rich in N–H bonds lay 0.06 to 0.19 eV per atom below their measured enthalpies.", "The cohesive energy is relative to free atoms, and not to free molecules.", "An organic compound can lie far above the hull and still keep, since its bonds change only over high barriers.", "The groups are judged by their atoms' distances, and leave out bonds to metals.", "A label such as H1 counts that element's sites, in the structure's order.", "The formation energy is relative to N₂ molecules, H₂ molecules, fcc Cu, graphite and O₂ molecules.", "Our list of phases has no other structure of this formula, so none was compared.", "r²SCAN binds monovalent Cu in oxides too weakly against divalent Cu and the metal, by about 0.1 eV for each Cu atom in our test against measurement. So it makes Cu₂O unstable against CuO and Cu, though the real one is stable.", "Without a U, the gap in r²SCAN+rVV10 of a compound with moments on an open d shell can be several times too narrow.", "r²SCAN+rVV10 can choose the wrong magnetic order, or give one to a crystal that really has none."], "caution": "Some of these results are doubtful; see the notes after them.", "values": {"formation_energy_eV_per_atom": -0.455, "energy_above_hull_meV_per_atom": 153, "cohesive_energy_eV_per_atom": 4.43, "band_gap_eV": 1.83, "gap_is_direct": true, "least_direct_gap_eV": 1.83, "density_g_per_cm3": 2.0, "volume_Å3_per_atom": 7.97, "magnetic_order": "antiferromagnetic", "kind_of_order_is_decided_in_this_method": false, "net_moment_μB_per_formula_unit": 0.0, "covalent_groups_of_non_metals_per_formula_unit": {"C3H6NO2": 2}, "dimensions_of_bonding": 0, "is_polar": false, "nearest_neighbours_Å": {"N–H": 1.03, "H–C": 1.09, "C–O": 1.24, "Cu–O": 1.97}, "neighbours": {"N": "1 H at 1.03 Å, 2 C at 1.46 and 1.47 Å (C–N–C 112°) and 1 Cu at 2.00 Å", "H1": "1 N at 1.03 Å, facing 1 O at 2.03 Å (N–H···O 150°)", "H2, H3, H4, H5 and H6": "1 C at 1.09 to 1.10 Å", "Cu": "4 O (2 at 1.97 and 2 at 2.56 Å) and 2 N at 2.00 Å", "C1": "2 O at 1.24 and 1.28 Å (125° apart) and 1 C at 1.52 Å", "C2": "2 H at 1.09 Å (108° apart), 1 N at 1.47 Å and 1 C at 1.52 Å (N–C–C 110°)", "C3": "3 H (2 at 1.09 and 1 at 1.10 Å) and 1 N at 1.46 Å", "O1": "1 C at 1.28 Å and 1 Cu at 1.97 Å (C–O–Cu 113°)", "O2": "1 C at 1.24 Å and 1 Cu at 2.56 Å (C–O–Cu 116°)"}, "shortest_distances_of_other_pairs_Å": {"Cu–C": 2.74}, "lowest_mixture_of_other_formulas": [{"formula": "(NH4)2CO3·H2O", "space_group": "Pnma", "share_of_atoms": 0.34, "formation_energy_eV_per_atom": -0.855, "structure_is_from": "OQMD"}, {"formula": "NH3·H2O", "space_group": "Pbca", "share_of_atoms": 0.28, "formation_energy_eV_per_atom": -0.675}, {"formula": "C", "share_of_atoms": 0.22}, {"formula": "H2O", "space_group": "R-3", "share_of_atoms": 0.12, "formation_energy_eV_per_atom": -1.067, "structure_is_from": "the Materials Project"}, {"formula": "Cu", "share_of_atoms": 0.04}], "energy_above_that_mixture_meV_per_atom": 153}, "measured": ["Measured at 123 K: a = 7.903 Å, b = 5.946 Å, c = 8.991 Å and β = 90.04° (Butcher et al., Acta Crystallographica E, 2014; COD 2239981). The relaxed volume is 5.7% smaller. In the measured cell, the relaxed fractional coordinates put every atom but H within 0.12 Å of its measured place, and every H within 0.21 Å. A measured place of H is often rough, above all where it was found with X-rays, which hardly see H and put it too near the atom that it is bonded to.", "Measured: volume 8.45 Å³/atom (123 K, diffraction)."], "structure": {"cell": {"a": 7.763, "b": 5.737, "c": 8.949, "beta": 90.22}, "sites": [["N", "4e", 0.1978, 0.154, 0.8978], ["H", "4e", 0.1437, 0.2369, 0.8076], ["H", "4e", 0.2187, 0.0335, 0.5175], ["H", "4e", 0.3439, 0.23, 0.0865], ["H", "4e", 0.3702, 0.6142, 0.4411], ["H", "4e", 0.3978, 0.0102, 0.7614], ["H", "4e", 0.4105, 0.1184, 0.4226], ["Cu", "2a", 0, 0, 0], ["C", "4e", 0.1848, 0.7334, 0.2857], ["C", "4e", 0.3022, 0.5422, 0.3442], ["C", "4e", 0.2993, 0.1806, 0.4862], ["O", "4e", 0.04, 0.751, 0.3537], ["O", "4e", 0.2326, 0.6368, 0.6834]], "relaxed_in": "r²SCAN+rVV10", "before_relaxation": {"source": "a measured one from the Crystallography Open Database", "space_group": "P2_1/c", "cell": {"a": 7.903, "b": 5.946, "c": 8.991, "beta": 90.04}, "sites": [["N", "4e", 0.1954, 0.1469, 0.8963], ["H", "4e", 0.1524, 0.2225, 0.814], ["H", "4e", 0.2284, 0.0615, 0.508], ["H", "4e", 0.3398, 0.2358, 0.0723], ["H", "4e", 0.3685, 0.6048, 0.4215], ["H", "4e", 0.3718, 0.0067, 0.759], ["H", "4e", 0.3941, 0.1425, 0.4209], ["Cu", "2a", 0, 0, 0], ["C", "4e", 0.1787, 0.727, 0.2837], ["C", "4e", 0.2968, 0.5444, 0.3405], ["C", "4e", 0.298, 0.1919, 0.4815], ["O", "4e", 0.0371, 0.7424, 0.3533], ["O", "4e", 0.2223, 0.6496, 0.6794]]}}, "notes_on_the_results": {"notes": ["DFT reaches this structure both by itself and after a learned potential has taken the relaxation's first steps. No distortion of lower symmetry was looked for, except any that an order of spins or orbitals brings, so the crystal may be unstable against one.", "The lowest orders that were compared lie within 1 meV per magnetic atom of each other, so in this method the crystal would order only below about 10 K, if at all, unless other pairs of spins couple more strongly.", "Its volume ends 6% smaller than in the measured structure from which it began. The calculation leaves out thermal and zero-point expansion.", "The strongest bonds, judged by their lengths, form separate CuC₆O₄N₂H₁₂ groups, and the shortest contact between those is H–O at 2.03 Å. Between atoms other than H it is Cu–O at 2.56 Å.", "The relaxed crystal is itself among the listed phases, and the Materials Project or the COD lists a sample in its space group.", "The magnetic order is undecided, since the lowest states are too close to rank with confidence.", "The gap depends on the order: in r²SCAN+rVV10 and on the same k-points, another state, with a net moment of 1.0 μB per formula unit, has a gap that is 0.07 eV narrower.", "The band gap is direct, at a point near k = (0.26, 0.28, −0.42). The valence bands are as high at the zone-boundary point k = (0, 0.5, 0.5), to within 0.01 eV. The conduction bands are as low at the zone-boundary point k = (0.5, 0.5, 0), to within 0.01 eV. Here k is in the reciprocal axes of the conventional cell."]}, "run_times": {"relaxation_and_ground_state": ["The learned potential PET-MAD, first guess at the structure, which DFT may not use (50 atoms): 44 s on 4 vCPUs (AMD EPYC).", "r²SCAN+rVV10 single point, 12 runs: from 5 s (50 atoms, 18 k-points, light settings) to 39 s (100 atoms, 8 k-points, spin-polarised, light settings) on 16 vCPUs, summing to 2.6 min.", "r²SCAN+rVV10 relaxation, 5 runs (50 atoms, spin-polarised): from 21 s (18 k-points, 9 steps) to 51 s (24 k-points, 13 steps) on 16 vCPUs, summing to 2.9 min.", "r²SCAN+rVV10 single point with band energies, 3 runs (50 atoms, 100 k-points, spin-polarised): from 35 s (bands at 34 k-points) to 48 s (bands at 108 k-points) on 16 vCPUs (AMD EPYC), summing to 2.1 min.", "Together these used 2.1 vCPU-hours."]}}